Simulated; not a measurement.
{"formula": "Rb2RuO2F4", "space_group": "C2/m", "property": "electric field gradients and quadrupole couplings", "method": {"name": "r²SCAN", "program": "our DFT code", "known_error": "In our tests on 74 crystals, 83 quadrupole couplings of various elements lay typically 10% from the measured ones, and within 25% four times in five, though small ones can be far off."}, "notes": ["The gradients are for atoms at rest. Vzz is the tensor's principal value of largest size. A coupling is the size of eQVzz/h, for the isotope's tabulated quadrupole moment Q (Stone, IAEA, INDC(NDS)-0833, 2021).", "The remaining notes are on the crystal's structure and ground state.", "The gap in r²SCAN is typically 20 to 30% too narrow, by our tests."], "values": {"sites": {"Rb": {"Vzz_1e21_V_per_m2": -1.32, "asymmetry": 0.37, "Vzz_axis": "towards a neighbouring O", "isotope": "87Rb", "quadrupole_coupling_size_MHz": 4.27, "highest_NQR_line_MHz": 2.18}, "Ru": {"Vzz_1e21_V_per_m2": -13.4, "asymmetry": 0.07, "isotope": "101Ru", "quadrupole_coupling_size_MHz": 149, "highest_NQR_line_MHz": 44.8}, "O": {"Vzz_1e21_V_per_m2": -8.07, "asymmetry": 0.02, "isotope": "17O", "quadrupole_coupling_size_MHz": 5.0, "highest_NQR_line_MHz": 1.5}, "F": {"Vzz_1e21_V_per_m2": 15.9, "asymmetry": 0.12}}}, "structure": {"cell": {"a": 10.044, "b": 6.096, "c": 4.77, "beta": 90.79}, "sites": [["Rb", "4i", 0.3395, 0, 0.7041], ["Ru", "2a", 0, 0, 0], ["O", "4i", 0.131, 0, 0.2338], ["F", "8j", 0.0886, 0.2366, 0.7887]], "relaxed_in": "r²SCAN", "starting_structure": "a calculated one from the Alexandria database"}, "ground_state": {"method": "r²SCAN", "program": "our DFT code", "energy_above_hull_meV_per_atom": 0, "magnetic_order": "none"}, "repeats": [{"of": "a calculation of field gradients", "report": ["Electric field gradients at Rb, by VASP in r²SCAN, for the crystal at rest. Vzz is the tensor's principal value of largest size, in 10²¹ V/m², and η its asymmetry. C_Q is the size of eQVzz/h, for ⁸⁷Rb, which has spin 3/2 and Q = +133.5 mb. Every atom is held where it was in our DFT code's calculation of the field gradients.", "Rb: Vzz = −1.36 towards a neighbouring O and η = 0.39, so ⁸⁷Rb has C_Q = 4.39 MHz and its NQR line at 2.25 MHz.", "Vzz at other sites: Ru −21.2, O −8.39, F +16.3.", "In our tests in r²SCAN, gradients of over 10²¹ V/m² differed between the two codes by 2.5% in the median, and by 14% or more at one site in ten.", "The number of sites follows from the structure, which the repeat holds, so it isn't checked."]}], "run_times": {"this_property": ["Our DFT code, r²SCAN single point with electric field gradients (9 atoms, 256 k-points): 7 s on 4 vCPUs (Intel Xeon)."]}}